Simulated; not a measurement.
{"formula": "La3ScS6", "space_group": "R-3", "property": "effective masses", "method": {"name": "r²SCAN+rVV10 without spin–orbit coupling or phonons, as the bare bands' conductivity masses, averaged over each edge's carriers at 300 K", "program": "The DFT code and BoltzTraP2 26.3.1"}, "notes": ["A carrier's mass is the harmonic mean over directions.", "The distance to the next band is the least at one k-point, among the states within 0.1 eV of the edge.", "Coordinates of k are in the reciprocal axes of the conventional cell.", "The remaining notes are on the crystal's structure and ground state.", "The gap in r²SCAN+rVV10 is typically 20 to 30% too narrow, by our tests."], "caution": "Some of these results are doubtful; see the notes after them.", "values": {"electron_mass_mₑ": 3.0, "electron_masses_by_direction_mₑ": {"in the ab plane": 2.6, "along c": 4.4}, "electron_density_of_states_mass_mₑ": 6.5, "effective_density_of_conduction_states_at_300_K_per_cm3": 4.1e+20, "conduction_bottom_at": "zone-boundary point k = (0.5, 0, 0.5)", "distance_to_the_next_conduction_band_eV": 0.0, "hole_mass_mₑ": 3.3, "hole_masses_by_direction_mₑ": {"in the ab plane": 3.5, "along c": 3.0}, "hole_density_of_states_mass_mₑ": 9.7, "effective_density_of_valence_states_at_300_K_per_cm3": 7.6e+20, "valence_top_at": "zone-boundary point k = (0.5, 0.5, 0)", "distance_to_the_next_valence_band_eV": 0.0}, "structure": {"cell": {"a": 11.841, "c": 13.521}, "sites": [["La", "18f", 0.0484, 0.2715, 0.1965], ["Sc", "3a", 0, 0, 0], ["Sc", "3b", 0, 0, 0.5], ["S", "18f", 0.0263, 0.1996, 0.3994], ["S", "18f", 0.0309, 0.1892, 0.8886]], "relaxed_in": "r²SCAN+rVV10", "starting_structure": "a calculated one from the Alexandria database"}, "ground_state": {"method": "r²SCAN+rVV10", "program": "dft", "energy_above_hull_meV_per_atom": 77, "magnetic_order": "none"}, "notes_on_the_results": {"notes": ["HSE06 puts the valence top at Γ, so the holes' masses may differ from these.", "With spin–orbit coupling the valence top is at Γ, so the holes' masses may differ from these.", "The remaining notes are on the crystal's structure and ground state.", "The crystal lies 77 meV per atom above another structure of this formula, one built by analogy with a form of Gd₃ScS₆, in space group Pnnm."], "on_the_method": {"known_error": "We have no test on bands as narrow as its electrons' and holes', whose masses depend strongly on the functional, and whose real carriers often hop as small polarons."}}, "run_times": {"this_property": ["r²SCAN+rVV10 single point with band energies, 6 runs (20 atoms, 3×3×3 k-mesh): from 10 s (bands at 20 k-points) to 67 s (bands at 320 k-points) on 16 vCPUs (AMD EPYC), summing to 3.9 min.", "r²SCAN+rVV10 single point with band energies (20 atoms, 3×3×3 k-mesh, bands at 1 k-point): 12 s on 4 vCPUs (AMD EPYC).", "BoltzTraP2, band interpolation and Boltzmann transport (20 atoms, 13 bands, 466 irreducible k-points): 11 s on 4 vCPUs (Intel Xeon).", "Together these used 63 vCPU-minutes."]}}